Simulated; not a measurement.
{"formula": "C21H13CdNO4", "space_group": "P-1", "property": "surface energy and band edges", "of": {"face": "(0 1 -1)", "terminations": ["O, with H at 0.53 Å beneath it as cut", "2 H, with C2H at 0.20 Å beneath it as cut"]}, "method": {"name": "r²SCAN+rVV10 on a slab", "program": "dft"}, "notes": ["The cut breaks 3.3 Cd–O (2.34 to 2.54 Å) and 1.1 N–Cd (2.28 Å) bonds per nm², for the two new faces together.", "The slab's two sides differ, so its energy and stress are their means, and any pair of numbers is in the order of the terminations.", "The slab is bare and stoichiometric. A learned potential (PET-OMat) chose its cut.", "The remaining notes are on the crystal's structure and ground state.", "The gap in r²SCAN+rVV10 is typically 20 to 30% too narrow, by our tests."], "caution": "Some of these results are doubtful; see the notes after them.", "values": {"mean_surface_energy_J_per_m2": null, "ionisation_energy_eV": null, "electron_affinity_eV": null}, "structure": {"cell": {"a": 7.675, "b": 10.469, "c": 11.573, "alpha": 111.43, "beta": 94.89, "gamma": 106.32}, "sites": [["N", "2i", 0.1622, 0.3448, 0.1148], ["H", "2i", 0.0319, 0.327, 0.3797], ["H", "2i", 0.0654, 0.4766, 0.2534], ["H", "2i", 0.1093, 0.0973, 0.2994], ["H", "2i", 0.1701, 0.2544, 0.718], ["H", "2i", 0.209, 0.9236, 0.1279], ["H", "2i", 0.2861, 0.2551, 0.9052], ["H", "2i", 0.317, 0.8608, 0.9281], ["H", "2i", 0.3002, 0.7251, 0.7247], ["H", "2i", 0.3776, 0.1502, 0.5907], ["H", "2i", 0.3605, 0.0296, 0.8175], ["H", "2i", 0.3636, 0.7241, 0.517], ["H", "2i", 0.4176, 0.9618, 0.3989], ["H", "2i", 0.4781, 0.6183, 0.3228], ["Cd", "2i", 0.2576, 0.5198, 0.0392], ["C", "2i", 0.0509, 0.1654, 0.6512], ["C", "2i", 0.0786, 0.0581, 0.5446], ["C", "2i", 0.079, 0.2915, 0.2914], ["C", "2i", 0.0998, 0.3773, 0.221], ["C", "2i", 0.1224, 0.1662, 0.2476], ["C", "2i", 0.126, 0.8418, 0.33], ["C", "2i", 0.1586, 0.7267, 0.2201], ["C", "2i", 0.1841, 0.1254, 0.1325], ["C", "2i", 0.2039, 0.2193, 0.0676], ["C", "2i", 0.2263, 0.9959, 0.0793], ["C", "2i", 0.2584, 0.0627, 0.5225], ["C", "2i", 0.281, 0.9579, 0.4177], ["C", "2i", 0.2683, 0.1823, 0.9534], ["C", "2i", 0.2868, 0.9613, 0.9673], ["C", "2i", 0.309, 0.0559, 0.9047], ["C", "2i", 0.3678, 0.5508, 0.8345], ["C", "2i", 0.3615, 0.6497, 0.6665], ["C", "2i", 0.3968, 0.6489, 0.5522], ["C", "2i", 0.4067, 0.5516, 0.7113], ["C", "2i", 0.4778, 0.5499, 0.4777], ["C", "2i", 0.4853, 0.4542, 0.6403], ["O", "2i", 0.0245, 0.6323, 0.1317], ["O", "2i", 0.2824, 0.6302, 0.8955], ["O", "2i", 0.324, 0.7265, 0.2213], ["O", "2i", 0.4181, 0.4647, 0.8739]], "relaxed_in": "r²SCAN+rVV10", "starting_structure": "a measured one from the Crystallography Open Database", "slab": {"atoms": 240, "thickness_A": 26.9, "surface_cell": {"a": 7.67, "b": 12.45, "gamma": 71.6}}}, "ground_state": {"method": "r²SCAN+rVV10", "program": "dft", "energy_above_hull_meV_per_atom": 168, "magnetic_order": "none"}, "notes_on_the_results": {"notes": ["As cut, the slab has an electric field inside, from a polar cut or from charge that passes between its sides, and it wasn't relaxed. Another termination of this face needn't have one. Such a field tilts a slab's levels, and makes its energy depend on its thickness. So its figures are unreliable, and none is given as a value."], "on_the_method": {"known_error": "None applies, since it gives no value."}}, "run_times": {"this_property": ["The learned potential PET-OMat, first guess at the structure, which DFT may not use (80 atoms): 76 s on 4 vCPUs (AMD EPYC).", "The learned potential PET-OMat, screening and relaxations of candidate slabs, 8 runs: from 9 s (at most 128 atoms) to 13 min (at most 200 atoms, 7 faces) on 16 vCPUs, summing to 41 min.", "r²SCAN+rVV10 relaxation in a fixed cell, 4 runs (4 k-points, cell with vacuum): from 83 s (160 atoms, 15 steps) to 11 min (240 atoms, 27 steps) on 16 vCPUs, summing to 19 min.", "r²SCAN+rVV10 single point, 25 runs: from 10 s (80 atoms, 16 k-points) to 21 min (240 atoms, 30 k-points, cell with vacuum) on 16 vCPUs, summing to 2.2 h.", "r²SCAN+rVV10 single point with band energies, 4 runs: from 18 s (80 atoms, 12 k-points, bands at 1 k-point) to 3.1 min (240 atoms, 4 k-points, bands at 14 k-points, cell with vacuum) on 16 vCPUs (Intel Xeon), summing to 6.4 min.", "HSE06 single point with band energies (80 atoms, 12 k-points, bands at 3 k-points): 2.2 min on 32 vCPUs (Intel Xeon).", "HSE06 single point, 2 runs (160 atoms, 4 k-points, cell with vacuum): 2.9 to 5.5 min each on 16 vCPUs.", "Together these used 56 vCPU-hours.", "These runs were for 8 cuts of its faces together."]}}